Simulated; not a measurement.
{"formula": "Ca2LaPd", "space_group": "Cmcm", "property": "magnetic ground state among collinear orders", "method": {"name": "r²SCAN", "program": "dft", "known_error": "On metals with no moment on V to Ni or in an f shell in our tests, it told rightly whether a magnet has a net moment or is an antiferromagnet in 4 of 7, gave moments to 7 of 18 that have no magnetic order, and made weak magnets' moments several times too large. Its competing phases and elements may have used any of our builds. Put on one zero, their energies agreed within 0.13 meV per atom in nine of ten, but about one magnetic run in fifty ended in another state."}, "notes": ["The moments are spins alone, and a site's is that within a sphere whose radius is about 0.4 of its atom's shortest bond."], "caution": "Some of these results are doubtful; see the notes after them.", "structure": {"cell": {"a": 3.977, "b": 12.904, "c": 10.139}, "sites": [["Ca", "8f", 0, 0.1437, 0.0704], ["La", "4c", 0, 0.4179, 0.25], ["Pd", "4c", 0, 0.7592, 0.25]], "relaxed_in": "r²SCAN", "starting_structure": "a calculated one from the Alexandria database"}, "values": {"magnetic_order": "antiferromagnetic", "kind_of_order_is_decided_in_this_method": true, "net_moment_μB_per_formula_unit": 0.0, "site_moments_μB": {"Ca": [0.02, -0.02], "La": [0.09, -0.09]}, "list_of_orders": [{"order": "the ground state's order (spins opposed in half of the La–La pairs at 5.48 Å and 3/4 at 6.78 Å)", "energy_meV_per_magnetic_atom": -9.2}, {"order": "spins opposed in all of the La–La pairs at 5.48 Å and all at 6.78 Å", "energy_meV_per_magnetic_atom": -7.7}, {"order": "spins opposed in none of the La–La pairs at 5.48 Å and half at 6.78 Å", "energy_meV_per_magnetic_atom": -6.5}, {"order": "parallel spins", "energy_meV_per_magnetic_atom": 0}]}, "ground_state": {"method": "r²SCAN", "program": "dft", "energy_above_hull_meV_per_atom": 30}, "notes_on_the_results": {"notes": ["By their coarse meshes of k-points, the list's energies can be several meV off.", "Spins are parallel out to 3.98 Å, and opposed in half of the La–La pairs at 5.49 Å and in all at 6.75 Å. Each spin is spread over several atoms or lies between them. The spin density's absolute value adds up to 0.78 μB per formula unit, and the moments within atomic spheres, without their signs, to 0.12. The state that counts as parallel spins has a net moment of 0.58 μB per formula unit. DFT often gives a metal weak moments that the real one lacks, so this one's may not be real.", "This is the lowest state found from 17 collinear starts. The list's distances and energies, per La, are from rougher runs with fewer k-points, on the structure relaxed from parallel spins. With the two compared states relaxed and with the full k-points, this state lies 5.3 meV per La below parallel spins. Most of the moment lies outside the spheres of the atoms that count as magnetic, so these energies aren't couplings between those atoms' spins. The list leaves out the starts that lost their opposed spins, or that were compared only on other k-points, and some higher states. On the structure relaxed from parallel spins, this order lies 4.3 meV per La below them with the full k-points, and 4.1 below them with a finer mesh.", "In its magnetic order, a distortion strains the crystal by up to 0.3% and shifts atoms by up to 0.02 Å, which is averaged out in the structure that is given."]}}